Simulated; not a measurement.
{"formula": "Co2VSi", "space_group": "Fm-3m", "property": "magnetic moments under pressure", "method": {"name": "r²SCAN, from cells of slightly less and more volume with the shape and atoms relaxed, at 0 K", "program": "dft", "known_error": "In our tests of r²SCAN on three strongly magnetic metals, the net moment's fall with pressure was within 12% of the measured one in two of them, but three times too small in YFe₂, and in 29 crystals whose d ln m/d ln V was 1 or more, another meta-GGA found no magnetic order in half, and typically differed by a factor of two in the rest."}, "notes": ["The remaining notes are on the crystal's structure and ground state.", "r²SCAN can give a metal moments that are too large, or that the real one lacks, and can choose the wrong order."], "values": {"log_moment_slope_with_log_volume": 0.22, "hydrostatic_bulk_modulus_GPa": 241}, "structure": {"cell": {"a": 5.63}, "sites": [["Co", "8c", 0.25, 0.25, 0.25], ["V", "4a", 0, 0, 0], ["Si", "4b", 0.5, 0.5, 0.5]], "relaxed_in": "r²SCAN", "starting_structure": "a calculated one from the Materials Project"}, "ground_state": {"method": "r²SCAN", "program": "dft", "energy_above_hull_meV_per_atom": 0, "magnetic_order": "ferromagnetic"}, "notes_on_the_results": {"notes": ["With 2% less and more volume (steps of 0.02 in ln V), and the shape and atoms relaxed, in the same magnetic order, the pressure changes by +5.04 and −4.61 GPa, which is a bulk modulus of 241 GPa.", "The integral of the spin density's size, which is 0.82 μB per atom, changes by −0.43% when squeezed and by +0.45% when stretched, so d ln m/d ln V is 0.22. The net moment doesn't change."]}, "run_times": {"this_property": ["r²SCAN relaxation in a fixed cell, 3 runs (4 atoms, 17×17×17 k-mesh, spin-polarised, 1 step): 7 to 14 s each on 16 vCPUs (AMD EPYC), summing to 35 s."]}}